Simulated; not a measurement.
{"series": "Core levels after adsorption of Zr(NEtMe)4 on the close-packed faces of bare metals", "what_changes": "the metal", "about": "These values are gathered from the members' own records, and the series may have further members that aren't given here. A pair of members is compared in the methods that have both. The methods disagree on it if two put it in opposite orders, each by more than any stated margin, and it's otherwise too close to tell if one is within that margin. Signs are counted likewise. A percentage is null where the mean size is within the margin. Agreement between methods doesn't show that they're right.", "quantities": [{"quantity": "Zr 3d5/2 binding energy from the Fermi level, in eV", "methods_and_checks": ["Plane-wave PAW DFT in VASP 6.6.1, as the difference of total energies with and without a core hole, corrected on a surface for the hole's periodic images. Each functional takes the same structure, which r²SCAN+rVV10 in our DFT code relaxed, mostly from a learned potential's proposal. Each element's binding energies are tied to one measured line, so the functionals' agreement on their size shows little, and it's their changes between members that test them. The runs have a frozen core, and on our test molecules r²SCAN's 2p shifts of Al, Si, P and S were on average 6 to 7% larger than all-electron PySCF's, by up to 0.6 eV, and some metals' were off by as large a share or more. A small shift whose initial- and final-state parts nearly cancel can be off by a larger one. A member with unlike atoms of an element gives the sort that its note names. Unless the quantity names an element, that atom can be of another element from one member to the next, as the one that binds comes first. Outside metals each face has its own zero, its vacuum level, so a change of binding energy between faces includes that of their potentials, and spectra wouldn't show it as it stands. Members can differ in their site and coverage, and their own records have the known errors."], "members": [{"member": "bare Cu(111)", "note": "3d5/2 of Zr in Zr(NEtMe)4, bonded to 4 N, and to Cu of the surface; its sort is unchecked against measurements", "r²SCAN": 180.52, "RPBE": 180.38, "PBEsol": 180.21}, {"member": "bare Mo(110)", "note": "3d5/2 of Zr in Zr(NEtMe)4, bonded to 4 N; its sort is unchecked against measurements", "r²SCAN": 180.03, "RPBE": 179.93, "PBEsol": 179.85}, {"member": "bare Ru(0001)", "note": "3d5/2 of Zr in Zr(NEtMe)4, bonded to 4 N, and to 2 Ru of the surface; its sort is unchecked against measurements", "r²SCAN": 180.0, "RPBE": 179.87, "PBEsol": 179.77}, {"member": "bare Ir(111)", "note": "3d5/2 of Zr in Zr(NEtMe)4, bonded to 4 N, and to 2 Ir of the surface; its sort is unchecked against measurements", "r²SCAN": 180.15, "RPBE": 180.04, "PBEsol": 179.91}], "agreement": {"margin": 0.1, "all methods": {"on_each_member's_sign": {"agree": 4, "disagree": 0}, "on_each_pair's_order": {"agree": 4, "disagree": 0, "too_close_to_tell": 2}}, "RPBE against r²SCAN": {"on_each_member's_sign": {"agree": 4, "disagree": 0}, "on_each_pair's_order": {"agree": 5, "disagree": 0, "too_close_to_tell": 1}, "mean_difference": -0.12, "mean_absolute_difference_as_percent_of_the_mean_size": 0.1, "mean_absolute_difference_in_changes_between_members_as_percent_of_their_mean_size": 8.3}, "PBEsol against r²SCAN": {"on_each_member's_sign": {"agree": 4, "disagree": 0}, "on_each_pair's_order": {"agree": 4, "disagree": 0, "too_close_to_tell": 2}, "mean_difference": -0.24, "mean_absolute_difference_as_percent_of_the_mean_size": 0.1, "mean_absolute_difference_in_changes_between_members_as_percent_of_their_mean_size": 23.8}}}, {"quantity": "shift from free Zr(NEtMe)4's Zr bonded to 4 N, in eV", "methods_and_checks": ["Plane-wave PAW DFT in VASP 6.6.1, as the difference of total energies with and without a core hole, corrected on a surface for the hole's periodic images. Each functional takes the same structure, which r²SCAN+rVV10 in our DFT code relaxed, mostly from a learned potential's proposal. Each element's binding energies are tied to one measured line, so the functionals' agreement on their size shows little, and it's their changes between members that test them. The runs have a frozen core, and on our test molecules r²SCAN's 2p shifts of Al, Si, P and S were on average 6 to 7% larger than all-electron PySCF's, by up to 0.6 eV, and some metals' were off by as large a share or more. A small shift whose initial- and final-state parts nearly cancel can be off by a larger one. A member with unlike atoms of an element gives the sort that its note names. Unless the quantity names an element, that atom can be of another element from one member to the next, as the one that binds comes first. Outside metals each face has its own zero, its vacuum level, so a change of binding energy between faces includes that of their potentials, and spectra wouldn't show it as it stands. Members can differ in their site and coverage, and their own records have the known errors."], "members": [{"member": "bare Cu(111)", "note": "3d5/2 of Zr in Zr(NEtMe)4, bonded to 4 N, and to Cu of the surface; counted from free Zr(NEtMe)4's Zr bonded to 4 N; its sort is unchecked against measurements", "r²SCAN": 0.22, "RPBE": 0.04, "PBEsol": 0.27}, {"member": "bare Mo(110)", "note": "3d5/2 of Zr in Zr(NEtMe)4, bonded to 4 N; counted from free Zr(NEtMe)4's Zr bonded to 4 N; its sort is unchecked against measurements", "r²SCAN": -0.49, "RPBE": -0.58, "PBEsol": -0.28}, {"member": "bare Ru(0001)", "note": "3d5/2 of Zr in Zr(NEtMe)4, bonded to 4 N, and to 2 Ru of the surface; counted from free Zr(NEtMe)4's Zr bonded to 4 N; its sort is unchecked against measurements", "r²SCAN": -0.11, "RPBE": -0.21, "PBEsol": 0.07}, {"member": "bare Ir(111)", "note": "3d5/2 of Zr in Zr(NEtMe)4, bonded to 4 N, and to 2 Ir of the surface; counted from free Zr(NEtMe)4's Zr bonded to 4 N; its sort is unchecked against measurements", "r²SCAN": 0.56, "RPBE": 0.44, "PBEsol": 0.68}], "agreement": {"margin": 0.1, "all methods": {"on_each_member's_sign": {"agree": 2, "disagree": 0, "too_close_to_tell": 2}, "on_each_pair's_order": {"agree": 6, "disagree": 0}}, "RPBE against r²SCAN": {"on_each_member's_sign": {"agree": 3, "disagree": 0, "too_close_to_tell": 1}, "on_each_pair's_order": {"agree": 6, "disagree": 0}, "mean_difference": -0.122, "mean_absolute_difference_as_percent_of_the_mean_size": 35.5, "mean_absolute_difference_in_changes_between_members_as_percent_of_their_mean_size": 8.3}, "PBEsol against r²SCAN": {"on_each_member's_sign": {"agree": 3, "disagree": 0, "too_close_to_tell": 1}, "on_each_pair's_order": {"agree": 6, "disagree": 0}, "mean_difference": 0.14, "mean_absolute_difference_as_percent_of_the_mean_size": 40.6, "mean_absolute_difference_in_changes_between_members_as_percent_of_their_mean_size": 15.5}}}, {"quantity": "N 1s binding energy from the Fermi level, in eV", "methods_and_checks": ["Plane-wave PAW DFT in VASP 6.6.1, as the difference of total energies with and without a core hole, corrected on a surface for the hole's periodic images. Each functional takes the same structure, which r²SCAN+rVV10 in our DFT code relaxed, mostly from a learned potential's proposal. Each element's binding energies are tied to one measured line, so the functionals' agreement on their size shows little, and it's their changes between members that test them. The runs have a frozen core, and on our test molecules r²SCAN's 2p shifts of Al, Si, P and S were on average 6 to 7% larger than all-electron PySCF's, by up to 0.6 eV, and some metals' were off by as large a share or more. A small shift whose initial- and final-state parts nearly cancel can be off by a larger one. A member with unlike atoms of an element gives the sort that its note names. Unless the quantity names an element, that atom can be of another element from one member to the next, as the one that binds comes first. Outside metals each face has its own zero, its vacuum level, so a change of binding energy between faces includes that of their potentials, and spectra wouldn't show it as it stands. Members can differ in their site and coverage, and their own records have the known errors."], "members": [{"member": "bare Cu(111)", "note": "1s of N in Zr(NEtMe)4, bonded to 2 C and Zr, and to Cu of the surface; its sort is unchecked against measurements", "r²SCAN": 398.05, "RPBE": 398.1, "PBEsol": 398.2}, {"member": "bare Mo(110)", "note": "1s of N in Zr(NEtMe)4, bonded to 2 C and Zr, and to Mo of the surface; its sort is unchecked against measurements", "r²SCAN": 398.55, "RPBE": 398.57, "PBEsol": 398.71}, {"member": "bare Ru(0001)", "note": "1s of N in Zr(NEtMe)4, bonded to 2 C and Zr, and to Ru of the surface; its sort is unchecked against measurements", "r²SCAN": 398.53, "RPBE": 398.55, "PBEsol": 398.68}, {"member": "bare Ir(111)", "note": "1s of N in Zr(NEtMe)4, bonded to 2 C and Zr, and to Ir of the surface; its sort is unchecked against measurements", "r²SCAN": 397.81, "RPBE": 397.88, "PBEsol": 398.04}], "agreement": {"margin": 0.1, "all methods": {"on_each_member's_sign": {"agree": 4, "disagree": 0}, "on_each_pair's_order": {"agree": 5, "disagree": 0, "too_close_to_tell": 1}}, "RPBE against r²SCAN": {"on_each_member's_sign": {"agree": 4, "disagree": 0}, "on_each_pair's_order": {"agree": 5, "disagree": 0, "too_close_to_tell": 1}, "mean_difference": 0.04, "mean_absolute_difference_as_percent_of_the_mean_size": 0.0, "mean_absolute_difference_in_changes_between_members_as_percent_of_their_mean_size": 6.7}, "PBEsol against r²SCAN": {"on_each_member's_sign": {"agree": 4, "disagree": 0}, "on_each_pair's_order": {"agree": 5, "disagree": 0, "too_close_to_tell": 1}, "mean_difference": 0.172, "mean_absolute_difference_as_percent_of_the_mean_size": 0.0, "mean_absolute_difference_in_changes_between_members_as_percent_of_their_mean_size": 9.3}}}, {"quantity": "shift from free Zr(NEtMe)4's N bonded to 2 C and Zr, in eV", "methods_and_checks": ["Plane-wave PAW DFT in VASP 6.6.1, as the difference of total energies with and without a core hole, corrected on a surface for the hole's periodic images. Each functional takes the same structure, which r²SCAN+rVV10 in our DFT code relaxed, mostly from a learned potential's proposal. Each element's binding energies are tied to one measured line, so the functionals' agreement on their size shows little, and it's their changes between members that test them. The runs have a frozen core, and on our test molecules r²SCAN's 2p shifts of Al, Si, P and S were on average 6 to 7% larger than all-electron PySCF's, by up to 0.6 eV, and some metals' were off by as large a share or more. A small shift whose initial- and final-state parts nearly cancel can be off by a larger one. A member with unlike atoms of an element gives the sort that its note names. Unless the quantity names an element, that atom can be of another element from one member to the next, as the one that binds comes first. Outside metals each face has its own zero, its vacuum level, so a change of binding energy between faces includes that of their potentials, and spectra wouldn't show it as it stands. Members can differ in their site and coverage, and their own records have the known errors."], "members": [{"member": "bare Cu(111)", "note": "1s of N in Zr(NEtMe)4, bonded to 2 C and Zr, and to Cu of the surface; counted from free Zr(NEtMe)4's N bonded to 2 C and Zr; its sort is unchecked against measurements", "r²SCAN": 0.25, "RPBE": 0.1, "PBEsol": 0.28}, {"member": "bare Mo(110)", "note": "1s of N in Zr(NEtMe)4, bonded to 2 C and Zr, and to Mo of the surface; counted from free Zr(NEtMe)4's N bonded to 2 C and Zr; its sort is unchecked against measurements", "r²SCAN": 0.53, "RPBE": 0.42, "PBEsol": 0.62}, {"member": "bare Ru(0001)", "note": "1s of N in Zr(NEtMe)4, bonded to 2 C and Zr, and to Ru of the surface; counted from free Zr(NEtMe)4's N bonded to 2 C and Zr; its sort is unchecked against measurements", "r²SCAN": 0.93, "RPBE": 0.82, "PBEsol": 1.03}, {"member": "bare Ir(111)", "note": "1s of N in Zr(NEtMe)4, bonded to 2 C and Zr, and to Ir of the surface; counted from free Zr(NEtMe)4's N bonded to 2 C and Zr; its sort is unchecked against measurements", "r²SCAN": 0.71, "RPBE": 0.63, "PBEsol": 0.84}], "agreement": {"margin": 0.1, "all methods": {"on_each_member's_sign": {"agree": 3, "disagree": 0, "too_close_to_tell": 1}, "on_each_pair's_order": {"agree": 6, "disagree": 0}}, "RPBE against r²SCAN": {"on_each_member's_sign": {"agree": 3, "disagree": 0, "too_close_to_tell": 1}, "on_each_pair's_order": {"agree": 6, "disagree": 0}, "mean_difference": -0.113, "mean_absolute_difference_as_percent_of_the_mean_size": 18.6, "mean_absolute_difference_in_changes_between_members_as_percent_of_their_mean_size": 9.5}, "PBEsol against r²SCAN": {"on_each_member's_sign": {"agree": 4, "disagree": 0}, "on_each_pair's_order": {"agree": 6, "disagree": 0}, "mean_difference": 0.0875, "mean_absolute_difference_as_percent_of_the_mean_size": 14.5, "mean_absolute_difference_in_changes_between_members_as_percent_of_their_mean_size": 14.0}}}, {"quantity": "C 1s binding energy from the Fermi level, in eV", "methods_and_checks": ["Plane-wave PAW DFT in VASP 6.6.1, as the difference of total energies with and without a core hole, corrected on a surface for the hole's periodic images. Each functional takes the same structure, which r²SCAN+rVV10 in our DFT code relaxed, mostly from a learned potential's proposal. Each element's binding energies are tied to one measured line, so the functionals' agreement on their size shows little, and it's their changes between members that test them. The runs have a frozen core, and on our test molecules r²SCAN's 2p shifts of Al, Si, P and S were on average 6 to 7% larger than all-electron PySCF's, by up to 0.6 eV, and some metals' were off by as large a share or more. A small shift whose initial- and final-state parts nearly cancel can be off by a larger one. A member with unlike atoms of an element gives the sort that its note names. Unless the quantity names an element, that atom can be of another element from one member to the next, as the one that binds comes first. Outside metals each face has its own zero, its vacuum level, so a change of binding energy between faces includes that of their potentials, and spectra wouldn't show it as it stands. Members can differ in their site and coverage, and their own records have the known errors."], "members": [{"member": "bare Cu(111)", "note": "1s of C in Zr(NEtMe)4, bonded to 2 H, N and C; its sort is unchecked against measurements", "r²SCAN": 285.58, "RPBE": 285.59, "PBEsol": 285.53}, {"member": "bare Mo(110)", "note": "1s of C in Zr(NEtMe)4, bonded to 2 H, N and C; its sort is unchecked against measurements", "r²SCAN": 285.62, "RPBE": 285.56, "PBEsol": 285.55}, {"member": "bare Ru(0001)", "note": "1s of C in Zr(NEtMe)4, bonded to 2 H, N and C; the mean of 1 at 286.10 and 3 at 285.40 in r²SCAN; its own record has a doubt; its sort is unchecked against measurements. With a hole in every cell the work function is under 2 eV, so the species probably draws too many electrons.", "r²SCAN": 285.58, "RPBE": 285.52, "PBEsol": 285.51}, {"member": "bare Ir(111)", "note": "1s of C in Zr(NEtMe)4, bonded to 2 H, N and C; the mean of 1 at 284.69 and 3 at 284.64 in r²SCAN; its sort is unchecked against measurements", "r²SCAN": 284.66, "RPBE": 284.68, "PBEsol": 284.67}], "agreement": {"margin": 0.1, "all methods": {"on_each_member's_sign": {"agree": 4, "disagree": 0}, "on_each_pair's_order": {"agree": 3, "disagree": 0, "too_close_to_tell": 3}}, "RPBE against r²SCAN": {"on_each_member's_sign": {"agree": 4, "disagree": 0}, "on_each_pair's_order": {"agree": 3, "disagree": 0, "too_close_to_tell": 3}, "mean_difference": -0.0225, "mean_absolute_difference_as_percent_of_the_mean_size": 0.0, "mean_absolute_difference_in_changes_between_members_as_percent_of_their_mean_size": 10.8}, "PBEsol against r²SCAN": {"on_each_member's_sign": {"agree": 4, "disagree": 0}, "on_each_pair's_order": {"agree": 3, "disagree": 0, "too_close_to_tell": 3}, "mean_difference": -0.045, "mean_absolute_difference_as_percent_of_the_mean_size": 0.0, "mean_absolute_difference_in_changes_between_members_as_percent_of_their_mean_size": 9.0}}}, {"quantity": "shift from free Zr(NEtMe)4's C bonded to 2 H, N and C, in eV", "methods_and_checks": ["Plane-wave PAW DFT in VASP 6.6.1, as the difference of total energies with and without a core hole, corrected on a surface for the hole's periodic images. Each functional takes the same structure, which r²SCAN+rVV10 in our DFT code relaxed, mostly from a learned potential's proposal. Each element's binding energies are tied to one measured line, so the functionals' agreement on their size shows little, and it's their changes between members that test them. The runs have a frozen core, and on our test molecules r²SCAN's 2p shifts of Al, Si, P and S were on average 6 to 7% larger than all-electron PySCF's, by up to 0.6 eV, and some metals' were off by as large a share or more. A small shift whose initial- and final-state parts nearly cancel can be off by a larger one. A member with unlike atoms of an element gives the sort that its note names. Unless the quantity names an element, that atom can be of another element from one member to the next, as the one that binds comes first. Outside metals each face has its own zero, its vacuum level, so a change of binding energy between faces includes that of their potentials, and spectra wouldn't show it as it stands. Members can differ in their site and coverage, and their own records have the known errors."], "members": [{"member": "bare Cu(111)", "note": "1s of C in Zr(NEtMe)4, bonded to 2 H, N and C; counted from free Zr(NEtMe)4's C bonded to 2 H, N and C; its sort is unchecked against measurements", "r²SCAN": -0.34, "RPBE": -0.49, "PBEsol": -0.34}, {"member": "bare Mo(110)", "note": "1s of C in Zr(NEtMe)4, bonded to 2 H, N and C; counted from free Zr(NEtMe)4's C bonded to 2 H, N and C; its sort is unchecked against measurements", "r²SCAN": -0.53, "RPBE": -0.69, "PBEsol": -0.51}, {"member": "bare Ru(0001)", "note": "1s of C in Zr(NEtMe)4, bonded to 2 H, N and C; the mean of 1 at 0.36 and 3 at -0.32 in r²SCAN; counted from free Zr(NEtMe)4's C bonded to 2 H, N and C; its own record has a doubt; its sort is unchecked against measurements. With a hole in every cell the work function is under 2 eV, so the species probably draws too many electrons.", "r²SCAN": -0.15, "RPBE": -0.31, "PBEsol": -0.12}, {"member": "bare Ir(111)", "note": "1s of C in Zr(NEtMe)4, bonded to 2 H, N and C; the mean of 1 at -0.50 and 3 at -0.58 in r²SCAN; counted from free Zr(NEtMe)4's C bonded to 2 H, N and C; its sort is unchecked against measurements", "r²SCAN": -0.56, "RPBE": -0.67, "PBEsol": -0.48}], "agreement": {"margin": 0.1, "all methods": {"on_each_member's_sign": {"agree": 4, "disagree": 0}, "on_each_pair's_order": {"agree": 5, "disagree": 0, "too_close_to_tell": 1}}, "RPBE against r²SCAN": {"on_each_member's_sign": {"agree": 4, "disagree": 0}, "on_each_pair's_order": {"agree": 5, "disagree": 0, "too_close_to_tell": 1}, "mean_difference": -0.145, "mean_absolute_difference_as_percent_of_the_mean_size": 36.7, "mean_absolute_difference_in_changes_between_members_as_percent_of_their_mean_size": 11.3}, "PBEsol against r²SCAN": {"on_each_member's_sign": {"agree": 4, "disagree": 0}, "on_each_pair's_order": {"agree": 5, "disagree": 0, "too_close_to_tell": 1}, "mean_difference": 0.0325, "mean_absolute_difference_as_percent_of_the_mean_size": 8.2, "mean_absolute_difference_in_changes_between_members_as_percent_of_their_mean_size": 17.6}}}, {"quantity": "shift from free Zr(NEtMe)4's C bonded to 3 H and N, in eV", "methods_and_checks": ["Plane-wave PAW DFT in VASP 6.6.1, as the difference of total energies with and without a core hole, corrected on a surface for the hole's periodic images. Each functional takes the same structure, which r²SCAN+rVV10 in our DFT code relaxed, mostly from a learned potential's proposal. Each element's binding energies are tied to one measured line, so the functionals' agreement on their size shows little, and it's their changes between members that test them. The runs have a frozen core, and on our test molecules r²SCAN's 2p shifts of Al, Si, P and S were on average 6 to 7% larger than all-electron PySCF's, by up to 0.6 eV, and some metals' were off by as large a share or more. A small shift whose initial- and final-state parts nearly cancel can be off by a larger one. A member with unlike atoms of an element gives the sort that its note names. Unless the quantity names an element, that atom can be of another element from one member to the next, as the one that binds comes first. Outside metals each face has its own zero, its vacuum level, so a change of binding energy between faces includes that of their potentials, and spectra wouldn't show it as it stands. Members can differ in their site and coverage, and their own records have the known errors."], "members": [{"member": "bare Cu(111)", "note": "1s of C in Zr(NEtMe)4, bonded to 3 H and N; counted from free Zr(NEtMe)4's C bonded to 3 H and N (the mean of 4 such atoms, at 290.77 eV in r²SCAN, which lie from 290.72 to 290.89); its sort is unchecked against measurements", "r²SCAN": -0.62, "RPBE": -0.78, "PBEsol": -0.61}, {"member": "bare Mo(110)", "note": "1s of C in Zr(NEtMe)4, bonded to 3 H and N; counted from free Zr(NEtMe)4's C bonded to 3 H and N (the mean of 4 such atoms, at 290.77 eV in r²SCAN, which lie from 290.72 to 290.89); its sort is unchecked against measurements", "r²SCAN": -0.55, "RPBE": -0.73, "PBEsol": -0.53}, {"member": "bare Ru(0001)", "note": "1s of C in Zr(NEtMe)4, bonded to 3 H and N; counted from free Zr(NEtMe)4's C bonded to 3 H and N (the mean of 4 such atoms, at 290.77 eV in r²SCAN, which lie from 290.72 to 290.89); its sort is unchecked against measurements", "r²SCAN": -0.35, "RPBE": -0.51, "PBEsol": -0.31}, {"member": "bare Ir(111)", "note": "1s of C in Zr(NEtMe)4, bonded to 3 H and N; counted from free Zr(NEtMe)4's C bonded to 3 H and N (the mean of 4 such atoms, at 290.77 eV in r²SCAN, which lie from 290.72 to 290.89); its sort is unchecked against measurements", "r²SCAN": -0.67, "RPBE": -0.77, "PBEsol": -0.59}], "agreement": {"margin": 0.1, "all methods": {"on_each_member's_sign": {"agree": 4, "disagree": 0}, "on_each_pair's_order": {"agree": 3, "disagree": 0, "too_close_to_tell": 3}}, "RPBE against r²SCAN": {"on_each_member's_sign": {"agree": 4, "disagree": 0}, "on_each_pair's_order": {"agree": 3, "disagree": 0, "too_close_to_tell": 3}, "mean_difference": -0.15, "mean_absolute_difference_as_percent_of_the_mean_size": 27.4, "mean_absolute_difference_in_changes_between_members_as_percent_of_their_mean_size": 23.3}, "PBEsol against r²SCAN": {"on_each_member's_sign": {"agree": 4, "disagree": 0}, "on_each_pair's_order": {"agree": 3, "disagree": 0, "too_close_to_tell": 3}, "mean_difference": 0.0375, "mean_absolute_difference_as_percent_of_the_mean_size": 6.8, "mean_absolute_difference_in_changes_between_members_as_percent_of_their_mean_size": 22.3}}}, {"quantity": "shift from free Zr(NEtMe)4's C bonded to 3 H and C, in eV", "methods_and_checks": ["Plane-wave PAW DFT in VASP 6.6.1, as the difference of total energies with and without a core hole, corrected on a surface for the hole's periodic images. Each functional takes the same structure, which r²SCAN+rVV10 in our DFT code relaxed, mostly from a learned potential's proposal. Each element's binding energies are tied to one measured line, so the functionals' agreement on their size shows little, and it's their changes between members that test them. The runs have a frozen core, and on our test molecules r²SCAN's 2p shifts of Al, Si, P and S were on average 6 to 7% larger than all-electron PySCF's, by up to 0.6 eV, and some metals' were off by as large a share or more. A small shift whose initial- and final-state parts nearly cancel can be off by a larger one. A member with unlike atoms of an element gives the sort that its note names. Unless the quantity names an element, that atom can be of another element from one member to the next, as the one that binds comes first. Outside metals each face has its own zero, its vacuum level, so a change of binding energy between faces includes that of their potentials, and spectra wouldn't show it as it stands. Members can differ in their site and coverage, and their own records have the known errors."], "members": [{"member": "bare Cu(111)", "note": "1s of C in Zr(NEtMe)4, bonded to 3 H and C; counted from free Zr(NEtMe)4's C bonded to 3 H and C; its own record has a doubt; its sort is unchecked against measurements. With a hole in every cell the work function is under 2 eV, so the species probably draws too many electrons.", "r²SCAN": 0.47, "RPBE": 0.21, "PBEsol": 0.44}, {"member": "bare Mo(110)", "note": "1s of C in Zr(NEtMe)4, bonded to 3 H and C; counted from free Zr(NEtMe)4's C bonded to 3 H and C; its own record has a doubt; its sort is unchecked against measurements", "r²SCAN": -0.01, "RPBE": -0.18, "PBEsol": 0.01}, {"member": "bare Ru(0001)", "note": "1s of C in Zr(NEtMe)4, bonded to 3 H and C; counted from free Zr(NEtMe)4's C bonded to 3 H and C; its sort is unchecked against measurements", "r²SCAN": -0.32, "RPBE": -0.49, "PBEsol": -0.31}, {"member": "bare Ir(111)", "note": "1s of C in Zr(NEtMe)4, bonded to 3 H and C; counted from free Zr(NEtMe)4's C bonded to 3 H and C; its own record has a doubt; its sort is unchecked against measurements", "r²SCAN": 0.06, "RPBE": -0.04, "PBEsol": 0.14}], "agreement": {"margin": 0.1, "all methods": {"on_each_member's_sign": {"agree": 2, "disagree": 0, "too_close_to_tell": 2}, "on_each_pair's_order": {"agree": 5, "disagree": 0, "too_close_to_tell": 1}}, "RPBE against r²SCAN": {"on_each_member's_sign": {"agree": 2, "disagree": 0, "too_close_to_tell": 2}, "on_each_pair's_order": {"agree": 5, "disagree": 0, "too_close_to_tell": 1}, "mean_difference": -0.175, "mean_absolute_difference_as_percent_of_the_mean_size": 81.4, "mean_absolute_difference_in_changes_between_members_as_percent_of_their_mean_size": 19.7}, "PBEsol against r²SCAN": {"on_each_member's_sign": {"agree": 2, "disagree": 0, "too_close_to_tell": 2}, "on_each_pair's_order": {"agree": 5, "disagree": 0, "too_close_to_tell": 1}, "mean_difference": 0.02, "mean_absolute_difference_as_percent_of_the_mean_size": 16.3, "mean_absolute_difference_in_changes_between_members_as_percent_of_their_mean_size": 13.9}}}, {"quantity": "shift from the substrate's own line, of a surface atom that the species has changed, in eV", "methods_and_checks": ["Plane-wave PAW DFT in VASP 6.6.1, as the difference of total energies with and without a core hole, corrected on a surface for the hole's periodic images. Each functional takes the same structure, which r²SCAN+rVV10 in our DFT code relaxed, mostly from a learned potential's proposal. Each element's binding energies are tied to one measured line, so the functionals' agreement on their size shows little, and it's their changes between members that test them. The runs have a frozen core, and on our test molecules r²SCAN's 2p shifts of Al, Si, P and S were on average 6 to 7% larger than all-electron PySCF's, by up to 0.6 eV, and some metals' were off by as large a share or more. A small shift whose initial- and final-state parts nearly cancel can be off by a larger one. A member with unlike atoms of an element gives the sort that its note names. Unless the quantity names an element, that atom can be of another element from one member to the next, as the one that binds comes first. Outside metals each face has its own zero, its vacuum level, so a change of binding energy between faces includes that of their potentials, and spectra wouldn't show it as it stands. Members can differ in their site and coverage, and their own records have the known errors."], "members": [{"member": "bare Cu(111)", "note": "2p3/2 of surface Cu bonded to 9 Cu, and to N of the species; its sort is unchecked against measurements", "r²SCAN": -0.24, "RPBE": -0.25, "PBEsol": -0.25}, {"member": "bare Mo(110)", "note": "3d5/2 of surface Mo bonded to 10 Mo, and to N of the species; its sort is unchecked against measurements", "r²SCAN": -0.12, "RPBE": -0.13, "PBEsol": -0.12}, {"member": "bare Ru(0001)", "note": "3d5/2 of surface Ru bonded to 9 Ru, and to N and Zr of the species; its sort is unchecked against measurements", "r²SCAN": -0.28, "RPBE": -0.27, "PBEsol": -0.25}, {"member": "bare Ir(111)", "note": "4f7/2 of surface Ir bonded to 9 Ir, and to N of the species; its sort is unchecked against measurements", "r²SCAN": -0.11, "RPBE": -0.12, "PBEsol": -0.11}], "agreement": {"margin": 0.1, "all methods": {"on_each_member's_sign": {"agree": 4, "disagree": 0}, "on_each_pair's_order": {"agree": 4, "disagree": 0, "too_close_to_tell": 2}}, "RPBE against r²SCAN": {"on_each_member's_sign": {"agree": 4, "disagree": 0}, "on_each_pair's_order": {"agree": 4, "disagree": 0, "too_close_to_tell": 2}, "mean_difference": -0.005, "mean_absolute_difference_as_percent_of_the_mean_size": 5.3, "mean_absolute_difference_in_changes_between_members_as_percent_of_their_mean_size": 9.5}, "PBEsol against r²SCAN": {"on_each_member's_sign": {"agree": 4, "disagree": 0}, "on_each_pair's_order": {"agree": 4, "disagree": 0, "too_close_to_tell": 2}, "mean_difference": 0.005, "mean_absolute_difference_as_percent_of_the_mean_size": 5.3, "mean_absolute_difference_in_changes_between_members_as_percent_of_their_mean_size": 19.0}}}]}